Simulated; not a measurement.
{"formula": "Sr3Zn5", "space_group": "C2/m", "property": "orbital make-up of the electronic states", "method": {"name": "r²SCAN, with Löwdin's projections of the states", "program": "our DFT code", "known_error": "In our tests on 61 crystals, our DFT code and VASP agreed within 0.05 eV on a centre and 1 point on a share nine times in ten, but another choice of orbitals often changes a share by 10 to 60% of itself, and typically moves a centre by 0.1 eV, or by 0.3 for an early metal's d and 0.7 for a metal's p."}, "notes": ["Our DFT code projects the states on free atoms' orbitals, made orthogonal by Löwdin's method, and our own script averages over energy, so counts and shares are approximate.", "A shell's centre is the mean energy of the middle 80% of its filled states, over all its element's atoms, and its marks are the means around their 10% and 90% points. Its count includes its share of the bonds, so a formally empty shell has one too.", "In our tests against measurement (in arXiv:1505.05245 and arXiv:2007.11150), r²SCAN put the d states of Zn and Cd 1.6 to 3.2 eV too high.", "Energies are from the Fermi level, and states are counted down to −17 eV. A shell may have gaps between its marks, so its centre is a mean and needn't be a level. Weight in a distant band can pull a mark far out, and the centre too.", "Densities of states are of both spins, and are converged to about 5%, except beside narrow peaks and in dips. Those at the Fermi level are averaged over about 0.1 eV, so beside a steep edge they take in its tail.", "The empty d shell of Sr is projected on for the shares, and not for the counts.", "The d shell of Sr is wide enough to take in part of the neighbours' states, so its weight at the Fermi level can be too high."], "caution": "Some of these results are doubtful; see the notes after them.", "structure": {"cell": {"a": 6.524, "b": 17.678, "c": 7.684, "beta": 106.5}, "sites": [["Sr", "4g", 0, 0.167, 0], ["Sr", "4h", 0, 0.2116, 0.5], ["Sr", "4i", 0.2629, 0, 0.7291], ["Zn", "4i", 0.1738, 0, 0.1381], ["Zn", "8j", 0.0275, 0.3364, 0.1704], ["Zn", "8j", 0.1673, 0.4023, 0.6287]], "relaxed_in": "r²SCAN", "starting_structure": "a calculated one from the Alexandria database"}, "values": {"filled_shells": {"Zn 3d": {"electrons_per_atom": 10.0, "centre_eV": -7.35, "lower_mark_eV": -7.8, "upper_mark_eV": -7.0}}, "states_at_the_fermi_level_per_eV_per_atom": 0.63, "mean_states_per_eV_per_atom_in_ranges_from_the_fermi_level": {"−1.5 to 0 eV": 0.48, "−0.3 to 0 eV": 0.65, "0 to 0.3 eV": 0.54, "0 to 1.5 eV": 0.56}, "shares_at_the_fermi_level_percent": {"Sr 4d": 56, "Zn 3d": 1, "the rest": 44}, "states_at_the_fermi_level_per_eV_per_atom_of_its_element": {"Sr 4d": 0.93, "Zn 3d": 0.007}}, "ground_state": {"method": "r²SCAN", "program": "our DFT code", "energy_above_hull_meV_per_atom": 90, "magnetic_order": "none"}, "notes_on_the_results": {"notes": ["Within 1.5 eV of the Fermi level the density of states, per eV and atom and averaged over about 0.1 eV, is highest (0.69) at −0.30 eV. Within 1.5 eV of the Fermi level it is lowest (0.32) at the lower end of that range.", "The rest of the states lies in shells that aren't named, such as most elements' outer s, or in no orbital, as between the atoms. At the Fermi level it is so large that the named shells are a poor description. Most metals' empty p shells aren't projected on, so their neighbours' counts and shares take in part of that weight."]}, "run_times": {"this_property": ["Our DFT code, r²SCAN single point with density of states, 2 runs (16 atoms, 180 k-points, 1,089-point k-mesh for the density of states): 2.2 to 2.4 min each on 16 vCPUs (Intel Xeon).", "Of these, the runs added for the analysis of the shells (methods run: r²SCAN) used 38 vCPU-minutes.", "Of these, the runs added for the analysis of the Fermi level (methods run: r²SCAN) used 36 vCPU-minutes.", "A calculation may also rest on runs that weren't added for it."]}}